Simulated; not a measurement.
{"formula": "C12H16S2", "space_group": "Pc", "property": "band gap", "method": {"name": "HSE06, without phonons or spin–orbit coupling, but for the values that name the coupling", "program": "dft", "known_error": "In our tests on crystals of molecules or rare-gas atoms, HSE06's gap was 2 to 4.6 eV narrower than our G₀W₀'s and 3.8 narrower than one measured band gap, though 0.3 above one edge of absorption."}, "structure": {"cell": {"a": 4.368, "b": 13.383, "c": 9.563, "beta": 95.13}, "sites": [["C", "2a", 0, 0.0123, 0], ["C", "2a", 0.0335, 0.152, 0.1827], ["C", "2a", 0.078, 0.2976, 0.356], ["C", "2a", 0.2073, 0.0735, 0.1063], ["C", "2a", 0.2472, 0.2168, 0.2787], ["C", "2a", 0.3527, 0.2884, 0.7721], ["C", "2a", 0.3968, 0.4301, 0.941], ["C", "2a", 0.5724, 0.35, 0.8693], ["C", "2a", 0.7182, 0.1249, 0.7977], ["C", "2a", 0.7949, 0.4269, 0.176], ["C", "2a", 0.8475, 0.0722, 0.888], ["C", "2a", 0.9202, 0.3693, 0.261], ["H", "2a", 0.1384, 0.0452, 0.4538], ["H", "2a", 0.2437, 0.3384, 0.4279], ["H", "2a", 0.1845, 0.2484, 0.8287], ["H", "2a", 0.2298, 0.3352, 0.6918], ["H", "2a", 0.2203, 0.3986, 1.002], ["H", "2a", 0.2869, 0.4826, 0.8645], ["H", "2a", 0.3224, 0.0215, 0.1822], ["H", "2a", 0.3776, 0.1703, 0.3573], ["H", "2a", 0.386, 0.1095, 0.0507], ["H", "2a", 0.4155, 0.2533, 0.2175], ["H", "2a", 0.6913, 0.3012, 0.9483], ["H", "2a", 0.7464, 0.3847, 0.8101], ["H", "2a", 0.8277, 0.0277, 0.5553], ["H", "2a", 0.8633, 0.1155, 0.2431], ["H", "2a", 0.9037, 0.1999, 0.1056], ["H", "2a", 0.9153, 0.2629, 0.4225], ["S", "2a", 0.5478, 0.1965, 0.6702], ["S", "2a", 0.6419, 0.4903, 0.5588]], "relaxed_in": "r²SCAN+rVV10", "starting_structure": "a measured one from the Crystallography Open Database"}, "values": {"band_gap_eV": 4.6, "gap_type": "direct", "valence_top_at": "Γ", "conduction_bottom_at": "Γ", "least_direct_gap_eV": 4.6, "band_gap_with_spin_orbit_eV": 4.6}, "ground_state": {"method": "r²SCAN+rVV10", "program": "dft", "energy_above_hull_meV_per_atom": 213, "band_gap_eV": 3.68, "magnetic_order": "none"}, "notes_on_the_results": {"notes": ["Spin–orbit coupling doesn't change the gap in r²SCAN on this structure, and so is taken not to change HSE06's.", "The remaining notes are on the crystal's structure and ground state.", "Its volume ends 6% smaller than in the measured structure from which it began. The calculation leaves out thermal and zero-point expansion."]}, "run_times": {"this_property": ["HSE06 single point with band energies (60 atoms, 12 k-points, bands at 7 k-points): 39 s on 16 vCPUs (AMD EPYC).", "r²SCAN single point, 2 runs (60 atoms): 11 s (16 k-points) and 29 s (72 k-points) on 16 vCPUs (AMD EPYC).", "r²SCAN single point with band energies, 2 runs (60 atoms, 16 k-points): 17 s (bands at 21 k-points) and 31 s (bands at 55 k-points) on 16 vCPUs (AMD EPYC).", "r²SCAN+SOC single point with band energies (60 atoms, 16 k-points, with a search for the band edges over many further k-points): 2.1 min on 16 vCPUs (AMD EPYC).", "Together these used 68 vCPU-minutes.", "Of these, the runs added for a study of the band edges with spin–orbit coupling (methods run: r²SCAN, r²SCAN+SOC) used 58 vCPU-minutes.", "A calculation may also rest on runs that weren't added for it."]}}